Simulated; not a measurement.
{"formula": "Cd2GeSiAs4", "space_group": "I-4", "property": "point defect", "of": {"defect": "Si vacancy"}, "method": {"name": "r²SCAN+rVV10 supercell at one k-point, searched from several starting structures in PBEsol, corrected for its size, and set against HSE06's band edges", "program": "VASP 6.6.1, with our DFT code for the band edges and the permittivity, and pydefect 0.10.1 for the correction", "known_error": "This sort of defect wasn't checked systematically, but donors' levels deeper than 0.1 eV were 0.4 eV from measured ones on average, and anion vacancies' 0.6 eV; formation energies were 0.5 eV off for Schottky and Frenkel pairs, nearly all in halides, and a like calculation of neutral oxygen vacancies was 0.8 eV off."}, "notes": ["Charges from +2 to −4 were calculated, in a supercell of 48 atoms whose images lie 10.9 Å apart. There, at one mean-value k-point, away from Γ, VASP relaxed 42 defect structures with PBEsol, and then, with r²SCAN+rVV10, the best at each charge that the defect held. A relaxation stops, often at its first step in the second functional, once it is predicted to gain under 4 meV more in the first or 8 meV in the second, and that gain is counted. One that runs out of steps may have up to 50 meV left. The size correction (after Kumagai and Oba) uses a static permittivity of 14.9 to 15.0 by axis."], "caution": "Some of these results are doubtful; see the notes after them.", "values": {"host_band_gap_eV": 1.01, "stable_charges": [0, -2], "further_charges_may_be_stable": true, "transition_levels": [{"charges": "0/-2", "above_valence_band_eV": 0.89, "below_conduction_band_eV": 0.12}], "formation_energy_with_fermi_level_at_valence_band_top_eV": {"+2": 1.71, "+1": 1.76, "0": 1.58, "-1": 2.56, "-2": 3.35, "-3": 4.49, "-4": 5.68}, "formation_energy_with_fermi_level_in_mid_gap_eV": 1.58, "growth_for_these_energies": {"favours_the_defect": "most", "chemical_potentials_from_elements_at_0_K_eV": {"Si": -0.35}, "in_equilibrium_with": ["solid Cd₂GeAs₄ from the Materials Project"]}, "opposite_growth": {"chemical_potentials_from_elements_at_0_K_eV": {"Si": -0.23}, "in_equilibrium_with": ["elemental Ge", "solid CdSiAs₂ from the Materials Project"], "adds_to_formation_energy_eV": 0.12}, "capture_of_a_carrier": {"charge_before": -2, "captures": "hole", "zero_phonon_line_eV": 0.79, "relaxation_energy_eV": 0.32, "mean_phonon_energy_meV": 13, "huang_rhys_factor": 24.2, "classical_barrier_to_nonradiative_capture_eV": 0.17, "emission_peak_if_radiative_eV": 0.47, "emission_width_at_300_K_eV": 0.31}}, "structure": {"cell": {"a": 5.927, "c": 11.061}, "sites": [["Cd", "2a", 0, 0, 0], ["Cd", "2c", 0, 0.5, 0.25], ["Ge", "2b", 0, 0, 0.5], ["Si", "2d", 0, 0.5, 0.75], ["As", "8g", 0.2158, 0.2557, 0.6278]], "relaxed_in": "r²SCAN+rVV10", "starting_structure": "a calculated one from the Open Quantum Materials Database"}, "ground_state": {"method": "r²SCAN+rVV10", "program": "our DFT code", "energy_above_hull_meV_per_atom": 0, "magnetic_order": "none"}, "notes_on_the_results": {"notes": ["Aligned by the mean electrostatic potential, HSE06's valence-band top lies 0.16 eV below r²SCAN+rVV10's, and its conduction-band bottom 0.20 eV above r²SCAN+rVV10's, whose gap is 0.65 eV with the supercell's settings. Unless it is said below, a deep level stays put while those edges move, so its depth changes by that edge's shift.", "The level (0/−2) takes more than one electron at once, but there the charge −1 lies 0.09 eV higher, so near that a negative U isn't shown. No positive state was found to be stable in the gap (though the crossing (+2/0) lies only 0.06 eV inside the valence band).", "At a charge of −2, one As atom nearby moves 1.4 Å towards the site, and then has 3 As at 2.51 to 2.98 Å and 1 Cd at 2.69 Å. At a charge of 0, one As atom nearby moves 2.1 Å, into the empty site, and then has 3 As at 2.47 Å.", "At a charge of +2 it or the atoms near it can rearrange, but the best such structure that was found misses being stable by 0.13 eV where it comes nearest: one As atom nearby moves 2.1 Å, into the empty site, and then has 3 As at 2.46 Å.", "At a charge of −2 the defect can capture a hole from the valence-band top, which frees 0.79 eV. The atoms then move, by 9.6 amu^½ Å in mass-weighted distance, and give 0.32 eV to phonons, so the emission peaks at 0.47 eV. Of that relaxation, 0.04 eV is the correction for the cell's size, mostly for the ions' polarisation beyond it. The motion and its forces are only those within the cell. By the forces that set off that motion, the phonons' mean energy is 13 meV, and so the Huang–Rhys factor is 24. That makes the band 0.15 eV wide at half its height in the cold, and 0.31 eV at 300 K. The two states' parabolas cross 0.17 eV up, which is the classical barrier to capture without light. Any error in HSE06's gap passes into these energies. This capture is at the level (−1/−2), 0.79 eV above the valence-band top and 0.22 eV below the conduction-band bottom. That isn't among the levels above, since the state at a charge of −1 misses being stable by 0.09 eV where it comes nearest. In that state, with one unpaired electron and 46% of the atoms' spin on two As and one Cd, one As atom nearby moves 1.9 Å, into the empty site, and then has 3 As at 2.47 to 2.63 Å and 1 Cd at 2.97 Å. Stiff modes rule the phonons' mean energy, so the Huang–Rhys factor is a lower bound. In our tests in GaN, this method's emission peaks were 0.15 to 0.9 eV too low.", "At a charge of −2 or above, the vacancy's holes can bond the anions around it in many ways. So further starting structures brought those anions together, or moved one towards the empty site. The most promising new structures, if any, were also relaxed in r²SCAN+rVV10, and count where it finds them clearly lower. A still lower one isn't ruled out. That near the conduction-band bottom, and at so high a charge, (0/−2) may not lie in the gap at all, given the error of the correction for the cell's size.", "At a charge of +1, −3 and −4, where it isn't stable, the last carriers may be the band's own, which only so small a cell holds near the defect. The size correction reaches 2.5 eV, so the energy at a charge of −3 and −4 is less sure. The level (0/−2) lies inside r²SCAN's own conduction band, and would leave the gap if it moved with that edge to HSE06's. At a charge of 0 it has in effect become As on Si's site beside a vacancy of As. No barrier to that change was calculated, so a plain vacancy may persist, with other levels. Only the nearest neighbours are listed, so longer bonds may be left out.", "The remaining notes are on the crystal's structure and ground state.", "At its size, the gap in r²SCAN+rVV10 is typically 20 to 40% too narrow, by our tests, and can be under half the real one."]}, "run_times": {"this_property": ["Our DFT code, r²SCAN single point, 2 runs (8 atoms): 8 s (4×4×4 k-mesh) and 16 s (200 k-points) on 4 vCPUs (AMD EPYC).", "Our DFT code, r²SCAN single point with band energies, 3 runs (8 atoms): from 13 s (128 k-points, bands at 3 k-points) to 30 s (128 k-points, bands at 97 k-points) on 4 vCPUs (AMD EPYC), summing to 56 s.", "Our DFT code, HSE06 single point with band energies (8 atoms, 75 k-points, bands at 2 k-points): 71 s on 16 vCPUs (AMD EPYC).", "Our DFT code, r²SCAN DFPT Γ-point phonons, permittivity and Born charges with their ground state (8 atoms, 200 k-points, further k-points of its own for the field's response): 2.4 min on 16 vCPUs (AMD EPYC).", "pydefect, finite-size charge corrections, 40 runs: 1 to 3 s each on 4 vCPUs, summing to 85 s.", "Its runs, timed or not, include those on the perfect crystal, and any on an element, but not those behind its hull of competing phases."]}}